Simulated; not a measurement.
{"series": "A free film of HfO2 with faces that come from the fluorite cube's {111}, 3 layers of cations thick, at its crystal's own lattice, with 4 × (H2O taken up) on each face of the cell", "what_changes": "the phase and its face", "about": "These values are gathered from the members' own records, and the series may have further members that aren't given here. A pair of members is compared in the methods that have both. The methods disagree on it if two put it in opposite orders, each by more than any stated margin, and it's otherwise too close to tell if one is within that margin. Signs are counted likewise. A percentage is null where the mean size is within the margin. Agreement between methods doesn't show that they're right.", "quantities": [{"quantity": "the mean surface energy of its two faces, against free H2O at 0 K, in J/m²", "methods_and_checks": ["Single points, in VASP unless another code is named, on r²SCAN+rVV10 structures that the learned potential PET-MAD searched, at 0 K with static nuclei. One-shot HSE06 is HSE06's energy and levels on r²SCAN+rVV10's orbitals, without self-consistency. r²SCAN+rVV10's adsorption energies of water, with no vibrations, against 10 heats measured on oxides' powders: 39% off on average (our mark is 25%), and 10 are too large in size; the changes between them are 59% off (mark 50%), and 26 of 33 go the right way. This missed our marks. r²SCAN+rVV10's adsorption energies of water and ammonia, with no vibrations, against 6 from thermal desorption off single faces of TiO2 and MgO: 24% off on average (our mark is 25%), and 5 are too large in size; the changes between them are 40% off (mark 50%), and 6 of 6 go the right way. This met our marks. r²SCAN+rVV10's surface energies with water, against 7 measured on powders: 62% off on average (our mark is 25%), and 0 are too large in size; the changes between them are 92% off (mark 50%), and 13 of 17 go the right way. This missed our marks. A search with twice the effort, from another seed, found a lower form, by over 0.02 J/m², in 3 of 34 films with an ending or moved ions that keep their phase. The largest gain was 0.09 J/m², or 8% of their mean surface energy. The records give the forms so found, but a film with no such start may have missed as much."], "members": [{"member": "monoclinic (P2₁/c), (-111)", "note": "Some of its molecules are on no cation, and its levels depend on how those are turned, so they aren't compared.", "r²SCAN+rVV10": -0.398, "r²SCAN": -0.425, "PBEsol": -0.521, "LDA": -0.846, "one-shot HSE06": -0.302, "HSE06": -0.309}, {"member": "monoclinic (P2₁/c), (111)", "r²SCAN+rVV10": -0.164, "r²SCAN": -0.196, "PBEsol": -0.242, "LDA": -0.536, "one-shot HSE06": -0.07, "HSE06": -0.077}, {"member": "polar orthorhombic (Pca2₁), (111)", "note": "Its faces have over 11 μC/cm² of uncancelled charge. Some of its molecules are on no cation, and its levels depend on how those are turned, so they aren't compared."}, {"member": "tetragonal (P4₂/nmc), (101)", "note": "A film that we count as having left this phase is 0.11 J/m² lower in r²SCAN+rVV10. Any faces with which it leaves its phase are passed over, so its faces needn't be those that it has at other thicknesses. The bare film that its change counts from is only metastable, 0.05 J/m² over one that has left the phase, in r²SCAN+rVV10.", "r²SCAN+rVV10": -0.293, "r²SCAN": -0.327, "PBEsol": -0.35, "LDA": -0.673, "one-shot HSE06": -0.185, "HSE06": -0.191}], "agreement": {"margin": 0.02, "all methods": {"on_each_member's_sign": {"agree": 3, "disagree": 0}, "on_each_pair's_order": {"agree": 3, "disagree": 0}}, "r²SCAN against r²SCAN+rVV10": {"on_each_member's_sign": {"agree": 3, "disagree": 0}, "on_each_pair's_order": {"agree": 3, "disagree": 0}, "mean_difference": -0.031, "mean_absolute_difference_as_percent_of_the_mean_size": 10.9, "mean_absolute_difference_in_changes_between_members_as_percent_of_their_mean_size": 3.0}, "PBEsol against r²SCAN+rVV10": {"on_each_member's_sign": {"agree": 3, "disagree": 0}, "on_each_pair's_order": {"agree": 3, "disagree": 0}, "mean_difference": -0.086, "mean_absolute_difference_as_percent_of_the_mean_size": 30.2, "mean_absolute_difference_in_changes_between_members_as_percent_of_their_mean_size": 28.2}, "LDA against r²SCAN+rVV10": {"on_each_member's_sign": {"agree": 3, "disagree": 0}, "on_each_pair's_order": {"agree": 3, "disagree": 0}, "mean_difference": -0.4, "mean_absolute_difference_as_percent_of_the_mean_size": 140.4, "mean_absolute_difference_in_changes_between_members_as_percent_of_their_mean_size": 32.5}, "one-shot HSE06 against r²SCAN+rVV10": {"on_each_member's_sign": {"agree": 3, "disagree": 0}, "on_each_pair's_order": {"agree": 3, "disagree": 0}, "mean_difference": 0.0993, "mean_absolute_difference_as_percent_of_the_mean_size": 34.9, "mean_absolute_difference_in_changes_between_members_as_percent_of_their_mean_size": 6.0}, "HSE06 against r²SCAN+rVV10": {"on_each_member's_sign": {"agree": 3, "disagree": 0}, "on_each_pair's_order": {"agree": 3, "disagree": 0}, "mean_difference": 0.0927, "mean_absolute_difference_as_percent_of_the_mean_size": 32.5, "mean_absolute_difference_in_changes_between_members_as_percent_of_their_mean_size": 6.4}}}, {"quantity": "the film's energy over the compound's usual crystal, against free H2O at 0 K, in meV per cation", "methods_and_checks": ["Single points, in VASP unless another code is named, on r²SCAN+rVV10 structures that the learned potential PET-MAD searched, at 0 K with static nuclei. One-shot HSE06 is HSE06's energy and levels on r²SCAN+rVV10's orbitals, without self-consistency. r²SCAN+rVV10's adsorption energies of water, with no vibrations, against 10 heats measured on oxides' powders: 39% off on average (our mark is 25%), and 10 are too large in size; the changes between them are 59% off (mark 50%), and 26 of 33 go the right way. This missed our marks. r²SCAN+rVV10's adsorption energies of water and ammonia, with no vibrations, against 6 from thermal desorption off single faces of TiO2 and MgO: 24% off on average (our mark is 25%), and 5 are too large in size; the changes between them are 40% off (mark 50%), and 6 of 6 go the right way. This met our marks. r²SCAN+rVV10's surface energies with water, against 7 measured on powders: 62% off on average (our mark is 25%), and 0 are too large in size; the changes between them are 92% off (mark 50%), and 13 of 17 go the right way. This missed our marks. A search with twice the effort, from another seed, found a lower form, by over 0.02 J/m², in 3 of 34 films with an ending or moved ions that keep their phase. The largest gain was 0.09 J/m², or 8% of their mean surface energy. The records give the forms so found, but a film with no such start may have missed as much."], "members": [{"member": "monoclinic (P2₁/c), (-111)", "note": "Some of its molecules are on no cation, and its levels depend on how those are turned, so they aren't compared.", "r²SCAN+rVV10": -180.4, "r²SCAN": -192.5, "PBEsol": -236.2, "LDA": -383.5, "one-shot HSE06": -136.6, "HSE06": -140.2}, {"member": "monoclinic (P2₁/c), (111)", "r²SCAN+rVV10": -82.7, "r²SCAN": -98.8, "PBEsol": -122.4, "LDA": -271.0, "one-shot HSE06": -35.6, "HSE06": -39.2}, {"member": "polar orthorhombic (Pca2₁), (111)", "note": "Its faces have over 11 μC/cm² of uncancelled charge. Some of its molecules are on no cation, and its levels depend on how those are turned, so they aren't compared.", "r²SCAN+rVV10": -62.8, "r²SCAN": -63.6, "PBEsol": -97.1, "LDA": -263.4, "one-shot HSE06": 3.5, "HSE06": 0.2}, {"member": "tetragonal (P4₂/nmc), (101)", "note": "A film that we count as having left this phase is 0.11 J/m² lower in r²SCAN+rVV10. Any faces with which it leaves its phase are passed over, so its faces needn't be those that it has at other thicknesses. The bare film that its change counts from is only metastable, 0.05 J/m² over one that has left the phase, in r²SCAN+rVV10.", "r²SCAN+rVV10": -8.6, "r²SCAN": -4.7, "PBEsol": -27.7, "LDA": -198.5, "one-shot HSE06": 69.4, "HSE06": 65.8}], "agreement": {"margin": 3.0, "all methods": {"on_each_member's_sign": {"agree": 2, "disagree": 2}, "on_each_pair's_order": {"agree": 6, "disagree": 0}}, "r²SCAN against r²SCAN+rVV10": {"on_each_member's_sign": {"agree": 4, "disagree": 0}, "on_each_pair's_order": {"agree": 6, "disagree": 0}, "mean_difference": -6.27, "mean_absolute_difference_as_percent_of_the_mean_size": 9.8, "mean_absolute_difference_in_changes_between_members_as_percent_of_their_mean_size": 13.3}, "PBEsol against r²SCAN+rVV10": {"on_each_member's_sign": {"agree": 4, "disagree": 0}, "on_each_pair's_order": {"agree": 6, "disagree": 0}, "mean_difference": -37.2, "mean_absolute_difference_as_percent_of_the_mean_size": 44.5, "mean_absolute_difference_in_changes_between_members_as_percent_of_their_mean_size": 21.6}, "LDA against r²SCAN+rVV10": {"on_each_member's_sign": {"agree": 4, "disagree": 0}, "on_each_pair's_order": {"agree": 6, "disagree": 0}, "mean_difference": -195.0, "mean_absolute_difference_as_percent_of_the_mean_size": 233.8, "mean_absolute_difference_in_changes_between_members_as_percent_of_their_mean_size": 10.3}, "one-shot HSE06 against r²SCAN+rVV10": {"on_each_member's_sign": {"agree": 2, "disagree": 2}, "on_each_pair's_order": {"agree": 6, "disagree": 0}, "mean_difference": 58.8, "mean_absolute_difference_as_percent_of_the_mean_size": 70.3, "mean_absolute_difference_in_changes_between_members_as_percent_of_their_mean_size": 22.8}, "HSE06 against r²SCAN+rVV10": {"on_each_member's_sign": {"agree": 2, "disagree": 1, "too_close_to_tell": 1}, "on_each_pair's_order": {"agree": 6, "disagree": 0}, "mean_difference": 55.3, "mean_absolute_difference_as_percent_of_the_mean_size": 66.1, "mean_absolute_difference_in_changes_between_members_as_percent_of_their_mean_size": 22.8}}}, {"quantity": "the film's gap, in eV", "methods_and_checks": ["Single points, in VASP unless another code is named, on r²SCAN+rVV10 structures that the learned potential PET-MAD searched, at 0 K with static nuclei. One-shot HSE06 is HSE06's energy and levels on r²SCAN+rVV10's orbitals, without self-consistency. The crystals' ionisation energies in HSE06, one-shot or self-consistent, against 9 from photoemission on oxides and GaN: 7% off on average (our mark is 10%), and 3 are too large in size; the changes between them are 71% off (mark 50%), and 24 of 27 go the right way. This missed our marks. A search with twice the effort, from another seed, found a lower form, by over 0.02 J/m², in 3 of 34 films with an ending or moved ions that keep their phase. The largest gain was 0.09 J/m², or 8% of their mean surface energy. The records give the forms so found, but a film with no such start may have missed as much. With hydrogen on the faces, the levels depend on which of several nearly tied arrangements is lowest. In 33 of our first 94 watered films with several forms, those within 0.1 eV of each other differed by over 0.5 eV in the vacuum's step, and by up to 1.9 eV, or 30% of an ionisation energy. One-shot gaps are wider than self-consistent ones by 10% in TiO2, 32% in CeO2, and within 5% of them in our other compounds that had both."], "members": [{"member": "monoclinic (P2₁/c), (-111)", "note": "Some of its molecules are on no cation, and its levels depend on how those are turned, so they aren't compared."}, {"member": "monoclinic (P2₁/c), (111)", "r²SCAN+rVV10": 4.94, "one-shot HSE06": 6.17, "HSE06": 6.04}, {"member": "polar orthorhombic (Pca2₁), (111)", "note": "Its faces have over 11 μC/cm² of uncancelled charge. Some of its molecules are on no cation, and its levels depend on how those are turned, so they aren't compared."}, {"member": "tetragonal (P4₂/nmc), (101)", "note": "A film that we count as having left this phase is 0.11 J/m² lower in r²SCAN+rVV10. Any faces with which it leaves its phase are passed over, so its faces needn't be those that it has at other thicknesses. The bare film that its change counts from is only metastable, 0.05 J/m² over one that has left the phase, in r²SCAN+rVV10.", "r²SCAN+rVV10": 4.78, "one-shot HSE06": 5.56, "HSE06": 5.5}], "agreement": {"margin": 0.05, "all methods": {"on_each_member's_sign": {"agree": 2, "disagree": 0}, "on_each_pair's_order": {"agree": 1, "disagree": 0}}, "one-shot HSE06 against r²SCAN+rVV10": {"on_each_member's_sign": {"agree": 2, "disagree": 0}, "on_each_pair's_order": {"agree": 1, "disagree": 0}, "mean_difference": 1.0, "mean_absolute_difference_as_percent_of_the_mean_size": 20.7, "mean_absolute_difference_in_changes_between_members_as_percent_of_their_mean_size": 281.2}, "HSE06 against r²SCAN+rVV10": {"on_each_member's_sign": {"agree": 2, "disagree": 0}, "on_each_pair's_order": {"agree": 1, "disagree": 0}, "mean_difference": 0.91, "mean_absolute_difference_as_percent_of_the_mean_size": 18.7, "mean_absolute_difference_in_changes_between_members_as_percent_of_their_mean_size": 237.5}}}, {"quantity": "the crystal's ionisation energy through the film's faces, as their mean, in eV", "methods_and_checks": ["Single points, in VASP unless another code is named, on r²SCAN+rVV10 structures that the learned potential PET-MAD searched, at 0 K with static nuclei. One-shot HSE06 is HSE06's energy and levels on r²SCAN+rVV10's orbitals, without self-consistency. The crystals' ionisation energies in HSE06, one-shot or self-consistent, against 9 from photoemission on oxides and GaN: 7% off on average (our mark is 10%), and 3 are too large in size; the changes between them are 71% off (mark 50%), and 24 of 27 go the right way. This missed our marks. A search with twice the effort, from another seed, found a lower form, by over 0.02 J/m², in 3 of 34 films with an ending or moved ions that keep their phase. The largest gain was 0.09 J/m², or 8% of their mean surface energy. The records give the forms so found, but a film with no such start may have missed as much. With hydrogen on the faces, the levels depend on which of several nearly tied arrangements is lowest. In 33 of our first 94 watered films with several forms, those within 0.1 eV of each other differed by over 0.5 eV in the vacuum's step, and by up to 1.9 eV, or 30% of an ionisation energy. One-shot gaps are wider than self-consistent ones by 10% in TiO2, 32% in CeO2, and within 5% of them in our other compounds that had both."], "members": [{"member": "monoclinic (P2₁/c), (-111)", "note": "Some of its molecules are on no cation, and its levels depend on how those are turned, so they aren't compared."}, {"member": "monoclinic (P2₁/c), (111)", "r²SCAN+rVV10": 6.28, "one-shot HSE06": 7.02, "HSE06": 7.0}, {"member": "polar orthorhombic (Pca2₁), (111)", "note": "Its faces have over 11 μC/cm² of uncancelled charge. Some of its molecules are on no cation, and its levels depend on how those are turned, so they aren't compared."}, {"member": "tetragonal (P4₂/nmc), (101)", "note": "A film that we count as having left this phase is 0.11 J/m² lower in r²SCAN+rVV10. Any faces with which it leaves its phase are passed over, so its faces needn't be those that it has at other thicknesses. The bare film that its change counts from is only metastable, 0.05 J/m² over one that has left the phase, in r²SCAN+rVV10.", "r²SCAN+rVV10": 5.74, "one-shot HSE06": 6.45, "HSE06": 6.44}], "agreement": {"margin": 0.05, "all methods": {"on_each_member's_sign": {"agree": 2, "disagree": 0}, "on_each_pair's_order": {"agree": 1, "disagree": 0}}, "one-shot HSE06 against r²SCAN+rVV10": {"on_each_member's_sign": {"agree": 2, "disagree": 0}, "on_each_pair's_order": {"agree": 1, "disagree": 0}, "mean_difference": 0.725, "mean_absolute_difference_as_percent_of_the_mean_size": 12.1, "mean_absolute_difference_in_changes_between_members_as_percent_of_their_mean_size": 5.6}, "HSE06 against r²SCAN+rVV10": {"on_each_member's_sign": {"agree": 2, "disagree": 0}, "on_each_pair's_order": {"agree": 1, "disagree": 0}, "mean_difference": 0.71, "mean_absolute_difference_as_percent_of_the_mean_size": 11.8, "mean_absolute_difference_in_changes_between_members_as_percent_of_their_mean_size": 3.7}}}, {"quantity": "the energy of the change from the bare film, against free H2O at 0 K, in eV for each (H2O taken up)", "methods_and_checks": ["Single points, in VASP unless another code is named, on r²SCAN+rVV10 structures that the learned potential PET-MAD searched, at 0 K with static nuclei. One-shot HSE06 is HSE06's energy and levels on r²SCAN+rVV10's orbitals, without self-consistency. r²SCAN+rVV10's adsorption energies of water, with no vibrations, against 10 heats measured on oxides' powders: 39% off on average (our mark is 25%), and 10 are too large in size; the changes between them are 59% off (mark 50%), and 26 of 33 go the right way. This missed our marks. r²SCAN+rVV10's adsorption energies of water and ammonia, with no vibrations, against 6 from thermal desorption off single faces of TiO2 and MgO: 24% off on average (our mark is 25%), and 5 are too large in size; the changes between them are 40% off (mark 50%), and 6 of 6 go the right way. This met our marks. r²SCAN+rVV10's surface energies with water, against 7 measured on powders: 62% off on average (our mark is 25%), and 0 are too large in size; the changes between them are 92% off (mark 50%), and 13 of 17 go the right way. This missed our marks. A search with twice the effort, from another seed, found a lower form, by over 0.02 J/m², in 3 of 34 films with an ending or moved ions that keep their phase. The largest gain was 0.09 J/m², or 8% of their mean surface energy. The records give the forms so found, but a film with no such start may have missed as much."], "members": [{"member": "monoclinic (P2₁/c), (-111)", "note": "Some of its molecules are on no cation, and its levels depend on how those are turned, so they aren't compared.", "r²SCAN+rVV10": -1.292, "r²SCAN": -1.148, "PBEsol": -1.157, "LDA": -1.526, "one-shot HSE06": -0.975, "HSE06": -0.978}, {"member": "monoclinic (P2₁/c), (111)", "r²SCAN+rVV10": -1.417, "r²SCAN": -1.262, "PBEsol": -1.232, "LDA": -1.64, "one-shot HSE06": -1.065, "HSE06": -1.067}, {"member": "polar orthorhombic (Pca2₁), (111)", "note": "Its faces have over 11 μC/cm² of uncancelled charge. Some of its molecules are on no cation, and its levels depend on how those are turned, so they aren't compared.", "r²SCAN+rVV10": -1.338, "r²SCAN": -1.188, "PBEsol": -1.179, "LDA": -1.581, "one-shot HSE06": -1.006, "HSE06": -1.009}, {"member": "tetragonal (P4₂/nmc), (101)", "note": "A film that we count as having left this phase is 0.11 J/m² lower in r²SCAN+rVV10. Any faces with which it leaves its phase are passed over, so its faces needn't be those that it has at other thicknesses. The bare film that its change counts from is only metastable, 0.05 J/m² over one that has left the phase, in r²SCAN+rVV10.", "r²SCAN+rVV10": -1.281, "r²SCAN": -1.139, "PBEsol": -1.103, "LDA": -1.494, "one-shot HSE06": -0.961, "HSE06": -0.964}], "agreement": {"margin": 0.03, "all methods": {"on_each_member's_sign": {"agree": 4, "disagree": 0}, "on_each_pair's_order": {"agree": 4, "disagree": 0, "too_close_to_tell": 2}}, "r²SCAN against r²SCAN+rVV10": {"on_each_member's_sign": {"agree": 4, "disagree": 0}, "on_each_pair's_order": {"agree": 5, "disagree": 0, "too_close_to_tell": 1}, "mean_difference": 0.148, "mean_absolute_difference_as_percent_of_the_mean_size": 11.1, "mean_absolute_difference_in_changes_between_members_as_percent_of_their_mean_size": 9.9}, "PBEsol against r²SCAN+rVV10": {"on_each_member's_sign": {"agree": 4, "disagree": 0}, "on_each_pair's_order": {"agree": 4, "disagree": 0, "too_close_to_tell": 2}, "mean_difference": 0.164, "mean_absolute_difference_as_percent_of_the_mean_size": 12.3, "mean_absolute_difference_in_changes_between_members_as_percent_of_their_mean_size": 37.2}, "LDA against r²SCAN+rVV10": {"on_each_member's_sign": {"agree": 4, "disagree": 0}, "on_each_pair's_order": {"agree": 5, "disagree": 0, "too_close_to_tell": 1}, "mean_difference": -0.228, "mean_absolute_difference_as_percent_of_the_mean_size": 17.1, "mean_absolute_difference_in_changes_between_members_as_percent_of_their_mean_size": 22.2}, "one-shot HSE06 against r²SCAN+rVV10": {"on_each_member's_sign": {"agree": 4, "disagree": 0}, "on_each_pair's_order": {"agree": 5, "disagree": 0, "too_close_to_tell": 1}, "mean_difference": 0.33, "mean_absolute_difference_as_percent_of_the_mean_size": 24.8, "mean_absolute_difference_in_changes_between_members_as_percent_of_their_mean_size": 25.8}, "HSE06 against r²SCAN+rVV10": {"on_each_member's_sign": {"agree": 4, "disagree": 0}, "on_each_pair's_order": {"agree": 5, "disagree": 0, "too_close_to_tell": 1}, "mean_difference": 0.328, "mean_absolute_difference_as_percent_of_the_mean_size": 24.6, "mean_absolute_difference_in_changes_between_members_as_percent_of_their_mean_size": 26.4}}}, {"quantity": "the mean surface stress, in N/m", "methods_and_checks": ["Single points, in VASP unless another code is named, on r²SCAN+rVV10 structures that the learned potential PET-MAD searched, at 0 K with static nuclei. One-shot HSE06 is HSE06's energy and levels on r²SCAN+rVV10's orbitals, without self-consistency. It hasn't been checked against measurements. A search with twice the effort, from another seed, found a lower form, by over 0.02 J/m², in 3 of 34 films with an ending or moved ions that keep their phase. The largest gain was 0.09 J/m², or 8% of their mean surface energy. The records give the forms so found, but a film with no such start may have missed as much."], "members": [{"member": "monoclinic (P2₁/c), (-111)", "note": "Some of its molecules are on no cation, and its levels depend on how those are turned, so they aren't compared.", "r²SCAN+rVV10": 1.46}, {"member": "monoclinic (P2₁/c), (111)", "r²SCAN+rVV10": 0.31}, {"member": "polar orthorhombic (Pca2₁), (111)", "note": "Its faces have over 11 μC/cm² of uncancelled charge. Some of its molecules are on no cation, and its levels depend on how those are turned, so they aren't compared."}, {"member": "tetragonal (P4₂/nmc), (101)", "note": "A film that we count as having left this phase is 0.11 J/m² lower in r²SCAN+rVV10. Any faces with which it leaves its phase are passed over, so its faces needn't be those that it has at other thicknesses. The bare film that its change counts from is only metastable, 0.05 J/m² over one that has left the phase, in r²SCAN+rVV10.", "r²SCAN+rVV10": -0.15}]}]}